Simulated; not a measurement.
{"formula": "NdCrGe3", "space_group": "P6_3/mmc", "property": "magnetic ground state among collinear orders", "method": {"name": "r²SCAN", "program": "our DFT code", "known_error": "On metals of V to Ni other than oxides and halides in our tests, it told rightly whether a magnet has a net moment or is an antiferromagnet in 82 of 96, made strong magnets' net moments 14% too large on average, and gave moments to 13 of 22 that have no magnetic order. Its competing phases and elements may have used one too. Put on one zero, their energies agreed within 0.13 meV per atom in nine of ten, but about one magnetic run in fifty ended in another state."}, "notes": ["The moments are spins alone, and a site's is that within a sphere whose radius is about 0.4 of its atom's shortest bond.", "Nd is calculated as trivalent, with its 4f electrons held in the core, so their moment and levels are left out. Its PAW file is pslibrary's, regenerated with an added f projector that was set by agreement with VASP.", "r²SCAN puts the magnetic metals Cr, Fe and Co too low in energy beside many of their compounds, so one that has been made can seem unstable, most of all where that element is among its competing phases.", "r²SCAN can give a metal moments that are too large, or that the real one lacks, and can choose the wrong order."], "caution": "Some of these results are doubtful; see the notes after them.", "structure": {"cell": {"a": 6.15, "c": 5.884}, "sites": [["Nd", "2c", "1/3", "2/3", 0.25], ["Cr", "2a", 0, 0, 0], ["Ge", "6h", 0.8045, 0.609, 0.25]], "relaxed_in": "r²SCAN", "starting_structure": "a measured one from the Crystallography Open Database"}, "values": {"magnetic_order_without_4f_moments": "antiferromagnetic", "kind_of_order_is_decided_in_this_method": true, "net_moment_without_4f_moments_μB_per_formula_unit": 0.0, "site_moments_without_4f_moments_μB": {"Nd": [0.04, -0.04, 0.0], "Cr": [2.71, -2.71], "Ge": [0.07, -0.07, 0.0]}, "list_of_orders": [{"order": "the ground state's order (spins opposed in half of the Cr–Cr pairs at 2.91 Å and none at 6.13 Å)", "energy_meV_per_magnetic_atom": -43}, {"order": "parallel spins", "energy_meV_per_magnetic_atom": 0}, {"order": "spins opposed in half of the Cr–Cr pairs at 2.91 Å and 2/3 at 6.13 Å", "energy_meV_per_magnetic_atom": 22}, {"order": "spins opposed in all of the Cr–Cr pairs at 2.91 Å and none at 6.13 Å", "energy_meV_per_magnetic_atom": 36}]}, "measured": ["The measured magnetic order of its Cr atoms is ferromagnetic, by neutron diffraction, on a powder, at low temperature (Lemoine et al., Journal of Magnetism and Magnetic Materials, 2013).", "A real order can be non-collinear, or repeat over a longer distance than any of the few arrangements that are calculated."], "ground_state": {"method": "r²SCAN", "program": "our DFT code", "energy_above_hull_meV_per_atom": 50}, "notes_on_the_results": {"notes": ["By their coarse meshes of k-points, the list's energies can be several meV off.", "Spins are opposed in half of the Cr–Cr pairs at 2.94 Å. The spins form (001) layers 2.9 Å apart, two up and two down.", "This is the lowest state found from seven collinear starts. The list's distances and energies, per Cr, are from rougher runs with fewer k-points, on the structure relaxed from parallel spins. With the two compared states relaxed and with the full k-points, this state lies 56 meV per Cr below parallel spins. The list leaves out further states, from +61 up."]}}